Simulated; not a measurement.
{"formula": "Nb3B2As", "space_group": "P6_3/mmc", "property": "electric field gradients and quadrupole couplings", "method": {"name": "r²SCAN", "program": "dft", "known_error": "In our tests on 74 crystals, 83 quadrupole couplings of various elements lay typically 10% from the measured ones, and within 25% four times in five, though small ones can be far off."}, "notes": ["The gradients are for atoms at rest. Vzz is the tensor's principal value of largest size. A coupling is the size of eQVzz/h, for the isotope's tabulated quadrupole moment Q (Stone, IAEA, INDC(NDS)-0833, 2021). A site's number counts its element's sites in the structure's order."], "caution": "Some of these results are doubtful; see the notes after them.", "values": {"sites": {"Nb1": {"Vzz_1e21_V_per_m2": -1.84, "asymmetry": 0.0, "isotope": "93Nb", "quadrupole_coupling_size_MHz": 14.2, "highest_NQR_line_MHz": 2.37}, "Nb2": {"Vzz_1e21_V_per_m2": 0.23, "asymmetry": 0.0, "isotope": "93Nb", "quadrupole_coupling_size_MHz": 1.78, "highest_NQR_line_MHz": 0.296}, "B": {"Vzz_1e21_V_per_m2": 0.17, "asymmetry": 0.0, "isotope": "11B", "quadrupole_coupling_size_MHz": 0.163, "highest_NQR_line_MHz": 0.081}, "As": {"Vzz_1e21_V_per_m2": -4.81, "asymmetry": 0.0, "Vzz_axis": "along c", "isotope": "75As", "quadrupole_coupling_size_MHz": 36.1, "highest_NQR_line_MHz": 18.1}}}, "structure": {"cell": {"a": 3.35, "c": 17.283}, "sites": [["Nb", "2a", 0, 0, 0], ["Nb", "4f", "1/3", "2/3", 0.1448], ["B", "4f", "1/3", "2/3", 0.576], ["As", "2b", 0, 0, 0.25]], "relaxed_in": "r²SCAN", "starting_structure": "a calculated one from the Open Quantum Materials Database"}, "ground_state": {"method": "r²SCAN", "program": "dft", "energy_above_hull_meV_per_atom": 87, "magnetic_order": "none"}, "notes_on_the_results": {"notes": ["By Löwdin's projections, As's p orbital along the axis of Vzz holds 1.25 electrons, and the two across it 1.18 each on average. These counts move charge from anions to cations, so they compare only between sites with like neighbours, and to about 0.03 electron. In our tests an imbalance of under 0.2 electron followed the gradient poorly.", "At Nb1, Nb2 and B, a coarser mesh of k-points may change the gradient by up to a quarter, or by 0.04 × 10²¹ V/m² where it is small."]}, "run_times": {"this_property": ["r²SCAN single point with electric field gradients (12 atoms, 1,444 k-points): 5 s on 16 vCPUs (AMD EPYC).", "r²SCAN single point with electric field gradients (12 atoms, 675 k-points): 14 s on 4 vCPUs (Intel Xeon).", "r²SCAN single point (12 atoms, 675 k-points): 21 s on 4 vCPUs (Intel Xeon).", "Together these used 3.7 vCPU-minutes."]}}